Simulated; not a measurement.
{"formula": "Fe5Co4Ge", "space_group": "C2/m", "property": "relaxed structure and formation energy", "method": {"name": "r²SCAN", "program": "dft", "known_error": "On magnetic metals in our tests, it missed measured formation enthalpies by 0.08 eV per atom and volumes by 2% on average. Its competing phases and elements may have used one too. Put on one zero, their energies agreed within 0.13 meV per atom in nine of ten, but about one magnetic run in fifty ended in another state."}, "notes": ["A learned potential took the relaxation's first steps, and DFT finished it. No distortion of lower symmetry was looked for, except any that an order of spins or orbitals brings, so the crystal may be unstable against one.", "The hull is built from a list of measured and predicted phases of these elements, in the same method. Most of those were relaxed by a learned potential and then loosely by DFT, which in a few left the potential's cell as it was.", "In our tests the cohesive energies of 22 transition metals missed by 0.4 eV per atom on average, and a compound carries its elements' errors in proportion.", "The states at the Fermi level are averaged over about 0.1 eV.", "A label such as Fe1 counts that element's sites, in the structure's order.", "The formation energy is relative to ferromagnetic bcc Fe, ferromagnetic fcc Co (lower in r²SCAN than its usual form) and diamond Ge.", "Our list of phases has no other structure of this formula, so none was compared.", "r²SCAN puts the magnetic metals Cr, Fe and Co too low in energy beside many of their compounds, so one that has been made can seem unstable, most of all where that element is among its competing phases. In our tests, the formation energies of CoSb, Co₂P, Zr₂Co, HfCo₂, FeGe, FeSi and Cr₃Si lay about 0.1 to 0.2 eV per atom above measured ones, but those of Pt's alloys with Cr or Fe (CrPt₃, FePt, FePt₃ and Fe₃Pt) lay about as far below.", "r²SCAN can give a metal moments that are too large, or that the real one lacks, and can choose the wrong order."], "values": {"formation_energy_eV_per_atom": -0.176, "energy_above_hull_meV_per_atom": 13, "cohesive_energy_eV_per_atom": 4.79, "band_gap_eV": 0.0, "states_at_fermi_level_per_eV_per_atom": 0.3, "unenhanced_sommerfeld_coefficient_mJ_per_K2_per_mol_of_atoms": 0.71, "density_g_per_cm3": 8.45, "volume_Å3_per_atom": 11.54, "magnetic_order": "ferromagnetic", "kind_of_order_is_decided_in_this_method": true, "net_moment_μB_per_formula_unit": 20.6, "dimensions_of_bonding": 3, "is_polar": false, "nearest_neighbours_Å": {"Fe–Co": 2.43, "Fe–Fe": 2.46, "Fe–Ge": 2.48}, "neighbours": {"Fe1": "6 Fe (2 at 2.46 and 4 at 2.47 Å), 2 Ge at 2.48 Å and 6 Co (4 at 2.84 and 2 at 2.88 Å)", "Fe2": "7 Co at 2.43 to 2.48 Å, 6 Fe (1 at 2.46, 3 at 2.85 and 2 at 2.86 Å) and 1 Ge at 2.84 Å", "Fe3": "6 Co (1 at 2.43, 2 at 2.47 and 3 at 2.48 Å), 6 Fe (2 at 2.47 and 4 at 2.85 to 2.89 Å) and 2 Ge at 2.83 Å", "Co1": "8 Fe (7 at 2.43 to 2.48 and 1 at 2.88 Å), 1 Ge at 2.50 Å and 5 Co (1 at 2.79, 2 at 2.80 and 2 at 2.87 Å)", "Co2": "8 Fe (6 at 2.43 to 2.48 and 2 at 2.84 Å), 2 Ge at 2.48 Å and 4 Co (1 at 2.79, 2 at 2.87 and 1 at 2.93 Å)", "Ge": "8 Fe (2 at 2.48, 4 at 2.83 and 2 at 2.84 Å) and 6 Co (4 at 2.48 and 2 at 2.50 Å)"}, "lowest_mixture_of_other_formulas": [{"formula": "Fe9Co7", "space_group": "Pm-3m", "share_of_atoms": 0.6, "formation_energy_eV_per_atom": -0.205, "structure_is_from": "the Materials Project"}, {"formula": "Co2FeGe", "space_group": "Fm-3m", "share_of_atoms": 0.275, "formation_energy_eV_per_atom": -0.205, "structure_is_from": "the Materials Project"}, {"formula": "Fe3Ge", "space_group": "Pm-3m", "share_of_atoms": 0.125, "formation_energy_eV_per_atom": -0.075, "structure_is_from": "the Materials Project"}], "energy_above_that_mixture_meV_per_atom": 13}, "structure": {"cell": {"a": 12.084, "b": 4.011, "c": 4.954, "beta": 105.95}, "sites": [["Fe", "2a", 0, 0, 0], ["Fe", "4i", 0.1989, 0, 0.301], ["Fe", "4i", 0.3996, 0, 0.1043], ["Co", "4i", 0.2033, 0, 0.8045], ["Co", "4i", 0.3976, 0, 0.6031], ["Ge", "2c", 0, 0, 0.5]], "relaxed_in": "r²SCAN", "before_relaxation": {"source": "a calculated one from the Alexandria database", "space_group": "C2/m", "cell": {"a": 12.115, "b": 4.023, "c": 4.954, "beta": 105.91}, "sites": [["Fe", "2a", 0, 0, 0], ["Fe", "4i", 0.1995, 0, 0.3002], ["Fe", "4i", 0.3995, 0, 0.0983], ["Co", "4i", 0.2026, 0, 0.8029], ["Co", "4i", 0.3982, 0, 0.5983], ["Ge", "2c", 0, 0, 0.5]]}}, "notes_on_the_results": {"notes": ["The relaxed crystal is itself among the listed phases, one from Alexandria."]}, "run_times": {"relaxation_and_ground_state": ["The learned potential PET-OMat, first guess at the structure, which DFT may not use (10 atoms): 9 s on 4 vCPUs (AMD EPYC).", "r²SCAN single point, 33 runs: from 16 s (10 atoms, 100 k-points, spin-polarised) to 2.5 min (10 atoms, 800 k-points, spin-polarised) on 4 vCPUs, summing to 27 min.", "r²SCAN relaxation (10 atoms, 360 k-points, spin-polarised, 6 steps): 95 s on 4 vCPUs (Intel Xeon Platinum 8259CL).", "r²SCAN relaxation, 4 runs (10 atoms, spin-polarised): from 4 s (360 k-points, 5 steps) to 6 s (800 k-points, 5 steps) on one H100 GPU, summing to 20 s.", "r²SCAN single point, with its SCF unconverged, 15 runs (spin-polarised, light settings): from 4.0 min to 16 min (both of those: 10 atoms, 420 k-points) on 4 vCPUs, summing to 2.2 h.", "r²SCAN single point, 9 runs (spin-polarised, light settings): from 37 s (10 atoms, 420 k-points) to 5.9 min (20 atoms, 240 k-points) on one H100 GPU, summing to 16 min.", "r²SCAN single point, 5 runs (spin-polarised, light settings): from 1.9 min (10 atoms, 420 k-points) to 4.6 min (20 atoms, 225 k-points) on 16 vCPUs, summing to 15 min.", "r²SCAN single point, 2 runs (20 atoms, 210 k-points, spin-polarised, light settings): 4.1 to 6.0 min each on 32 vCPUs (Intel Xeon).", "r²SCAN single point (20 atoms, 216 k-points, spin-polarised, light settings): 14 min on 4 vCPUs (AMD EPYC 9R45).", "r²SCAN single point with band energies, 2 runs (10 atoms, 800 k-points, bands at 258 k-points, spin-polarised): 71 to 75 s each on 4 vCPUs.", "Together these used 21 vCPU-hours and 17 min of an H100."]}}